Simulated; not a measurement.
{"formula": "Hf2Co2Ga", "space_group": "P4/mbm", "property": "relaxed structure and formation energy", "method": {"name": "r²SCAN", "program": "dft", "known_error": "On magnetic metals in our tests, it missed measured formation enthalpies by 0.08 eV per atom and volumes by 2% on average. Its competing phases and elements may have used any of our builds. Put on one zero, their energies agreed within 0.13 meV per atom in nine of ten, but about one magnetic run in fifty ended in another state."}, "notes": ["A learned potential took the relaxation's first steps, and DFT finished it. No distortion of lower symmetry was looked for, except any that an order of spins or orbitals brings, so the crystal may be unstable against one.", "The values with spin–orbit coupling rest on a further run, with no atom moved and the spins started along c. All the others leave it out.", "The hull is built from a list of measured and predicted phases of these elements, in the same method. Most of those were relaxed by a learned potential and then loosely by DFT, which in a few left the potential's cell as it was.", "In our tests the cohesive energies of 22 transition metals missed by 0.4 eV per atom on average, and a compound carries its elements' errors in proportion.", "The states at the Fermi level are averaged over about 0.1 eV.", "The formation energy is relative to hcp Hf, ferromagnetic fcc Co (lower in r²SCAN than its usual form) and α-Ga.", "r²SCAN puts the magnetic metals Cr, Fe and Co too low in energy beside many of their compounds, so one that has been made can seem unstable, most of all where that element is among its competing phases. In our tests, the formation energies of CoSb, Co₂P, Zr₂Co, HfCo₂, FeGe, FeSi and Cr₃Si lay about 0.1 to 0.2 eV per atom above measured ones, but those of Pt's alloys with Cr or Fe (CrPt₃, FePt, FePt₃ and Fe₃Pt) lay about as far below.", "r²SCAN can give a metal moments that are too large, or that the real one lacks, and can choose the wrong order."], "values": {"formation_energy_eV_per_atom": -0.36, "energy_above_hull_meV_per_atom": 112, "cohesive_energy_eV_per_atom": 5.36, "band_gap_eV": 0.0, "states_at_fermi_level_per_eV_per_atom": 0.7, "unenhanced_sommerfeld_coefficient_mJ_per_K2_per_mol_of_atoms": 1.65, "density_g_per_cm3": 11.43, "volume_Å3_per_atom": 15.83, "magnetic_order": "antiferromagnetic", "kind_of_order_is_decided_in_this_method": true, "net_moment_μB_per_formula_unit": 0.0, "formation_energy_with_spin_orbit_eV_per_atom": -0.365, "band_gap_with_spin_orbit_eV": 0.0, "states_at_fermi_level_with_spin_orbit_per_eV_per_atom": 0.7, "dimensions_of_bonding": 3, "is_polar": false, "nearest_neighbours_Å": {"Co–Co": 2.35, "Hf–Co": 2.58, "Co–Ga": 2.76}, "neighbours": {"Hf": "6 Co (2 at 2.58 and 4 at 2.67 Å), 4 Ga at 3.04 Å and 2 Hf at 3.30 Å", "Co": "1 Co at 2.35 Å, 6 Hf (2 at 2.58 and 4 at 2.67 Å) and 2 Ga at 2.76 Å", "Ga": "4 Co at 2.76 Å, 8 Hf at 3.04 Å and 2 Ga at 3.30 Å"}, "lowest_mixture_of_other_formulas": [{"formula": "HfCoGa", "space_group": "P-62m", "share_of_atoms": 0.6, "formation_energy_eV_per_atom": -0.513, "structure_is_from": "the Materials Project"}, {"formula": "HfCo", "space_group": "Pm-3m", "share_of_atoms": 0.4, "formation_energy_eV_per_atom": -0.412, "structure_is_from": "the Materials Project"}], "energy_above_that_mixture_meV_per_atom": 112}, "structure": {"cell": {"a": 6.929, "c": 3.297}, "sites": [["Hf", "4g", 0.1777, 0.6777, 0], ["Co", "4h", 0.3803, 0.8803, 0.5], ["Ga", "2b", 0, 0, 0.5]], "relaxed_in": "r²SCAN", "before_relaxation": {"source": "a calculated one from the Alexandria database", "space_group": "P4/mbm", "cell": {"a": 6.893, "c": 3.302}, "sites": [["Hf", "4g", 0.1717, 0.6717, 0], ["Co", "4h", 0.3715, 0.8715, 0.5], ["Ga", "2b", 0, 0, 0.5]]}}, "notes_on_the_results": {"notes": ["Another structure of this formula, one from Alexandria in space group Immm, lies 34 meV per atom below the crystal. That structure has a formation energy of −0.394 eV per atom and 15.5 Å³ per atom, and is listed with 5 atoms in its primitive cell. On its own mesh of k-points, that structure's gap is zero in r²SCAN."]}, "run_times": {"relaxation_and_ground_state": ["The learned potential PET-OMat, first guess at the structure, which DFT may not use (10 atoms): 12 s on 4 vCPUs (AMD EPYC).", "r²SCAN single point, 8 runs (10 atoms): from 8 s (256 k-points, light settings) to 46 s (256 k-points, spin-polarised, light settings) on 4 vCPUs (AMD EPYC), summing to 3.0 min.", "r²SCAN single point, 5 runs (spin-polarised): from 10 s to 15 s (both of those: 20 atoms, 128 k-points, light settings) on 16 vCPUs (AMD EPYC), summing to 64 s.", "r²SCAN relaxation, 4 runs (10 atoms, spin-polarised): from 10 s (252 k-points, 5 steps) to 49 s (224 k-points, 7 steps) on 16 vCPUs, summing to 95 s.", "r²SCAN single point, 3 runs (20 atoms, spin-polarised, light settings): from 16 s to 13 min (both of those: 128 k-points) on 16 vCPUs, summing to 17 min.", "r²SCAN single point with band energies (10 atoms, 550 k-points, bands at 246 k-points, spin-polarised): 18 s on 16 vCPUs (AMD EPYC).", "r²SCAN single point with density of states (10 atoms, 108 k-points, 864-point k-mesh for the density of states, spin-polarised): 10 s on 16 vCPUs (AMD EPYC).", "r²SCAN+SOC single point with density of states (10 atoms, 108 k-points, 864-point k-mesh for the density of states): 20 s on 16 vCPUs (AMD EPYC).", "Together these used 5.6 vCPU-hours."]}}